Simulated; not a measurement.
{"formula": "MgCrSi2O6", "space_group": "C2/c", "property": "relaxed structure and formation energy", "method": {"name": "r²SCAN+U (U = 1 eV on Cr)", "program": "dft", "known_error": "On oxides and halides with a U in our tests, it missed measured formation enthalpies by 0.03 eV per atom and volumes by 1% on average. Its competing phases and elements may have used any of our builds. Put on one zero, their energies agreed within 0.13 meV per atom in nine of ten, but about one magnetic run in fifty ended in another state."}, "notes": ["DFT took every step of the relaxation. No distortion of lower symmetry was looked for, except any that an order of spins or orbitals brings, so the crystal may be unstable against one.", "The hull is built from a list of measured and predicted phases of these elements, in the same method. Most of those were relaxed by a learned potential and then loosely by DFT, which in a few left the potential's cell as it was.", "The energies of the metals with a U, and of O₂, F₂ and Cl₂, each have a shift that is fitted to measured formation enthalpies.", "A label such as O1 counts that element's sites, in the structure's order.", "The formation energy is relative to hcp Mg, Cr's fitted energy, diamond Si and O₂'s fitted energy.", "Its gap is called direct or indirect in the zone of the magnetic cell, which is twice as large as the crystal's primitive cell and folds its bands.", "In our tests on oxides, the gap in r²SCAN with a U missed measured ones by 0.5 eV on average, and was about as often too wide as too narrow.", "r²SCAN+U can choose the wrong magnetic order, or give one to a crystal that really has none."], "caution": "Some of these results are doubtful; see the notes after them.", "values": {"formation_energy_eV_per_atom": -2.832, "energy_above_hull_meV_per_atom": 80, "band_gap_eV": 1.7, "gap_is_direct": true, "least_direct_gap_eV": 1.7, "density_g_per_cm3": 3.56, "volume_Å3_per_atom": 10.64, "magnetic_order": "antiferromagnetic", "kind_of_order_is_decided_in_this_method": true, "net_moment_μB_per_formula_unit": 0.0, "dimensions_of_bonding": 3, "is_polar": false, "nearest_neighbours_Å": {"Si–O": 1.58, "Mg–O": 1.96, "Cr–O": 2.02}, "neighbours": {"Mg": "6 O (2 at 1.96, 2 at 2.11 and 2 at 2.42 Å) [MgO₆ octahedron, uneven bonds, angles 83 to 98°]", "Cr": "6 O (2 at 2.02, 2 at 2.18 and 2 at 2.31 Å) [CrO₆ octahedron, uneven bonds, angles 75 to 103°]", "Si": "4 O at 1.58 to 1.68 Å [SiO₄ tetrahedron, angles 107 to 115°]", "O1": "1 Si at 1.58 Å, 1 Mg at 1.96 Å and 1 Cr at 2.18 Å", "O2": "1 Si at 1.63 Å, 2 Cr at 2.02 and 2.31 Å and 1 Mg at 2.11 Å", "O3": "2 Si at 1.67 and 1.68 Å (126° apart) and 1 Mg at 2.42 Å"}, "shortest_distances_of_other_pairs_Å": {"Mg–Cr": 2.97, "Si–Si": 2.98, "Cr–Cr": 3.06, "Mg–Si": 3.18, "Cr–Si": 3.22}, "lowest_mixture_of_other_formulas": [{"formula": "SiO2", "space_group": "P3_221", "share_of_atoms": 0.4, "formation_energy_eV_per_atom": -3.12, "structure_is_from": "the Materials Project"}, {"formula": "MgSiO3", "space_group": "P2_1/c", "share_of_atoms": 0.333, "formation_energy_eV_per_atom": -3.158, "structure_is_from": "the Materials Project"}, {"formula": "MgCr2O4", "space_group": "Fd-3m", "share_of_atoms": 0.233, "formation_energy_eV_per_atom": -2.621, "structure_is_from": "the Materials Project"}, {"formula": "Cr", "share_of_atoms": 0.033}], "energy_above_that_mixture_meV_per_atom": 80}, "structure": {"cell": {"a": 9.527, "b": 9.254, "c": 4.958, "beta": 103.1}, "sites": [["Mg", "4e", 0, 0.2727, 0.25], ["Cr", "4e", 0, 0.9035, 0.25], ["Si", "8f", 0.202, 0.4108, 0.7881], ["O", "8f", 0.1189, 0.2767, 0.6289], ["O", "8f", 0.123, 0.1023, 0.1402], ["O", "8f", 0.1536, 0.4441, 1.0856]], "relaxed_in": "r²SCAN+U (U = 1 eV on Cr)", "before_relaxation": {"source": "a calculated one from the Materials Project", "space_group": "C2/c", "cell": {"a": 9.984, "b": 9.522, "c": 5.315, "beta": 109.98}, "sites": [["Mg", "4e", 0, 0.2439, 0.25], ["Cr", "4e", 0, 0.8979, 0.25], ["Si", "8f", 0.2033, 0.413, 0.7407], ["O", "8f", 0.1203, 0.269, 0.6246], ["O", "8f", 0.121, 0.0983, 0.1499], ["O", "8f", 0.1561, 0.4704, 0.9926]]}}, "notes_on_the_results": {"notes": ["The crystal's relaxation moved far from the starting structure.", "Through its 6 O, Mg shares edges with 3 Cr, and corners with 8 Si. Through its 6 O, Cr shares edges with 3 Mg and 2 Cr, and corners with 6 Si. Through its 4 O, Si shares corners with 4 Mg, 3 Cr and 2 Si (Si–O–Si 126°).", "Started from a learned potential's guess instead, DFT relaxes the crystal into another form, which isn't clearly lower.", "Another structure of this formula, one from the Materials Project in space group Pbca, lies 42 meV per atom below the crystal. That structure has a formation energy of −2.874 eV per atom and 10.9 Å³ per atom, and is listed with 80 atoms in its primitive cell. On its own mesh of k-points, that structure's gap is 2.3 eV in r²SCAN+U (a full calculation may find another magnetic order, and a gap that differs by about 1 eV).", "The lowest calculated mixture of competing phases rests on the fitted energy of Cr, with which that metal's compounds are usually off by 0.1 eV for each of its atoms, and seldom by over 0.3. Alloys and other metal-rich compounds of Cr are left out in r²SCAN+U, and one of them might lower the mixture.", "Occupations of the d shells' natural orbitals, out of 1 for each spin, with U = 1 eV on Cr: Cr, majority 0.99 × 3, 0.98, 0.20 and minority 0.15, 0.09, 0.06, 0.04, 0.03.", "The electrons with a U may settle in several states, and this is the lowest that a search found in this cell."]}, "run_times": {"relaxation_and_ground_state": ["The learned potential PET-OMat, first guess at the structure, which DFT may not use (20 atoms): 9 s on 4 vCPUs (Intel Xeon).", "r²SCAN+U single point, 17 runs (spin-polarised): from 13 s (20 atoms, 40 k-points, light settings) to 26 s (20 atoms, 45 k-points, light settings) on 4 vCPUs, summing to 5.5 min.", "r²SCAN+U single point, 38 runs (spin-polarised): from 6 s (40 atoms, 24 k-points, light settings) to 85 s (20 atoms, 175 k-points) on 16 vCPUs, summing to 11 min.", "r²SCAN+U search for the lowest filling of the orbitals, 4 runs (spin-polarised, light settings): from 16 s to 30 s (both of those: 20 atoms, 12 k-points) on 4 vCPUs, summing to 93 s.", "r²SCAN+U relaxation, 9 runs (20 atoms, spin-polarised): from 11 s (24 k-points, 6 steps) to 51 s (45 k-points, 7 steps) on 16 vCPUs, summing to 3.1 min.", "r²SCAN+U single point with band energies, 3 runs (40 atoms, 96 k-points, spin-polarised): from 36 s (bands at 30 k-points) to 49 s (bands at 66 k-points) on 16 vCPUs (AMD EPYC), summing to 2.2 min.", "Together these used 4.9 vCPU-hours."]}}